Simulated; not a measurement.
{"formula": "Ca4Ta2O9", "space_group": "P2_1/c", "property": "point defect", "of": {"defect": "N on O's site", "site": ["O", "4e", 0.48, 0.2089, 0.2176]}, "method": {"name": "HSE06 supercell at one k-point, with the atoms held where r²SCAN left them after a search in PBEsol, and corrected for its size", "program": "VASP 6.6.1, with our DFT code for the band gap and the permittivities, and pydefect 0.10.1 for the correction"}, "notes": ["The remaining notes are on the crystal's structure and ground state.", "In a wide-gap oxide of Ti, V, Nb, Ta, Mo or W, the gap in r²SCAN is typically 0 to 15% below the measured edge of absorption, by our tests."], "caution": "Some of these results are doubtful; see the notes after them.", "values": {"host_band_gap_eV": 5.58, "stable_charges": [3, 2, 1, -1], "further_charges_may_be_stable": true, "transition_levels": [{"charges": "+3/+2", "above_valence_band_eV": 1.43, "below_conduction_band_eV": 4.15}, {"charges": "+2/+1", "above_valence_band_eV": 2.09, "below_conduction_band_eV": 3.49}, {"charges": "+1/-1", "above_valence_band_eV": 2.3, "below_conduction_band_eV": 3.28}]}, "structure": {"cell": {"a": 9.807, "b": 5.519, "c": 17.046, "beta": 124.04}, "sites": [["Ca", "2a", 0, 0, 0], ["Ca", "2d", 0.5, 0, 0.5], ["Ca", "4e", 0.0463, 0.0196, 0.395], ["Ca", "4e", 0.2855, 0.5033, 0.7709], ["Ca", "4e", 0.3773, 0.0183, 0.0715], ["Ta", "4e", 0.174, 0.5079, 0.3358], ["Ta", "4e", 0.3322, 0.5105, 0.1641], ["O", "4e", 0.0458, 0.699, 0.7498], ["O", "4e", 0.1226, 0.6154, 0.4238], ["O", "4e", 0.172, 0.1702, 0.5533], ["O", "4e", 0.1979, 0.7039, 0.6293], ["O", "4e", 0.2236, 0.0923, 0.735], ["O", "4e", 0.2638, 0.2103, 0.4038], ["O", "4e", 0.378, 0.6783, 0.3987], ["O", "4e", 0.4434, 0.6183, 0.1069], ["O", "4e", 0.48, 0.2089, 0.2176]], "relaxed_in": "r²SCAN", "starting_structure": "a calculated one from the Materials Project"}, "ground_state": {"method": "r²SCAN", "program": "our DFT code", "energy_above_hull_meV_per_atom": 0, "magnetic_order": "none"}, "notes_on_the_results": {"notes": ["Charges from +3 to −1 were calculated, in a supercell of 120 atoms whose images lie 11.0 Å apart. There, at one mean-value k-point, away from Γ, VASP relaxed 17 defect structures with PBEsol, and then, with r²SCAN, the best at each charge that the defect held. A relaxation stops, often at its first step in the second functional, once it is predicted to gain under 4 meV more in the first or 8 meV in the second, and that gain is counted. One that runs out of steps may have up to 50 meV left. The size correction (after Kumagai and Oba) uses a static permittivity of 19 to 36 by axis. Of three sites it is on the one that is lowest at a charge of −1, by 0.22 and 0.33 eV in PBEsol. Its other charges were started only there, and on another site its levels may differ. Of the nine sites that O has, only three were calculated.", "VASP then ran HSE06 on five of the defect's structures and on the perfect cell, with the atoms held. Those are the states that were stable in r²SCAN or might become so, and the hybrid hasn't tested any other charge. The valence-band top is the perfect cell's highest level, moved by r²SCAN's step from its k-point to the true top, and the gap of 5.6 eV is HSE06's by our DFT code. These values leave out spin–orbit coupling, which narrows the ground state's gap by 0.05 eV.", "As the Fermi level rises through the gap, the defect's charge goes from +3 to +2, then +1, then −1. (+3/+2) lies 1.43 eV above the valence-band top and 4.15 eV below the conduction-band bottom. (+2/+1) lies 2.09 eV above the valence-band top and 3.49 eV below the conduction-band bottom. (+1/−1) lies 2.30 eV above the valence-band top and 3.28 eV below the conduction-band bottom. It takes more than one electron at once, but there the charge 0 lies 0.10 eV higher, so near that a negative U isn't shown.", "Counting from the valence-band top, the study from r²SCAN's energies, in the same gap, has (+3/+2) at 1.21 eV; (+2/+1) at 2.04 eV; (+1/0) at 2.13 eV; (0/−1) at 2.21 eV.", "At a charge of −1, it has 2 Ta at 2.00 Å and 1 Ca at 2.40 Å, where O had 2 Ta at 2.05 to 2.12 Å and 1 Ca at 2.35 Å. At a charge of +1, it has 1 O at 1.54 Å and 2 Ta at 2.10 to 2.15 Å, where O had 2 Ta at 2.05 to 2.12 Å and 1 Ca at 2.35 Å (of which 1 Ca is now 2.78 Å away), and lies 0.5 Å off the site, and one O atom has moved 0.7 Å towards the defect's site. At a charge of +2, with one unpaired electron and 64% of the atoms' spin on one N, it has 1 O at 1.39 Å and 1 Ta at 2.16 Å, where O had 2 Ta at 2.05 to 2.12 Å and 1 Ca at 2.35 Å (of which 1 Ca is now 2.97 Å away and 1 Ta is now 2.30 Å away), and lies 0.6 Å off the site, and one O atom has moved 0.8 Å towards the defect's site. At a charge of +3, it has 2 O at 1.48 Å and 1 Ta at 2.07 Å, where O had 2 Ta at 2.05 to 2.12 Å and 1 Ca at 2.35 Å (of which 1 Ca is now 3.41 Å away and 1 Ta is now 2.46 Å away), and lies 1.0 Å off the site, and one O atom has moved 0.7 Å towards the defect's site.", "No charge more positive than +3 was calculated, though it may reach one, so a level may be missing. Only the nearest neighbours are listed, so longer bonds may be left out.", "In the study in r²SCAN, the last hole at a charge of +3 is bound hardly more deeply, if at all, than one that traps itself in the perfect crystal, which gains 1.06 eV with its self-interaction avoided. So it may belong or pass to the host, and that charge may not be stable. In such a compound of Ta, HSE06's gap may be too wide as well as too narrow, and the levels' depths err with it."], "on_the_method": {"known_error": "Only two deep acceptors' levels were checked, which were 0.06 and 0.13 eV deeper than measured."}}, "run_times": {"this_property": ["Our DFT code, r²SCAN single point (60 atoms, 16 k-points): 13 s on 16 vCPUs (AMD EPYC).", "Our DFT code, HSE06 single point with band energies (60 atoms, 8 k-points, bands at 3 k-points): 5.3 min on 32 vCPUs (AMD EPYC).", "Our DFT code, r²SCAN single point with band energies (60 atoms, 30 k-points, bands at 4 k-points): 22 s on 16 vCPUs (AMD EPYC).", "Our DFT code, r²SCAN DFPT Γ-point phonons, permittivity and Born charges with their ground state (60 atoms, 16 k-points, further k-points of its own for the field's response): 6.3 min on 16 vCPUs (AMD EPYC).", "pydefect, finite-size charge corrections, 22 runs: 2 to 3 s each on 4 vCPUs (AMD EPYC), summing to 53 s.", "Its runs, timed or not, include those on the perfect crystal, and the semilocal search for the defect's structures."]}}